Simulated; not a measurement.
{"material": "amorphous Fe₅₅B₂₀Co₂₀Y₅", "nominal_atomic_percent": {"B": 20.0, "Co": 20.0, "Fe": 55.0, "Y": 5.0}, "how_its_cells_were_made": "The learned potential PET-OMat-S 1.0 cooled 4 melts of about 100 atoms (starting temperature 2700 to 2800 K) at 75 to 77 K/ps, with its pressure corrected to DFT's, to 45% of their starting temperature, and then to 300 K in a few ps. VASP, in r²SCAN at one k-point, with collinear spin from a ferromagnetic start, then relaxed each glass's atoms and volume at 0 K. So fast a quench leaves more disorder than a real glass has, and the composition may really crystallise or unmix.", "cell": "Number 3 of 4. One cell's values scatter about the glass's.", "atoms_in_the_cell": {"B": 19, "Co": 20, "Fe": 54, "Y": 5}, "structure": {"method": "A learned potential's quench, relaxed in r²SCAN by VASP.", "cubic_cell_side_angstrom": 10.35, "positions_angstrom": {"B": [[1.02, 7.18, 3.02], [2.75, 5.19, 5.58], [0.27, 5.64, 9.51], [1.48, 4.24, 4.73], [6.19, 2.64, 2.97], [5.29, 7.07, 8.16], [2.1, 5.7, 10.32], [7.47, 5.35, 10.03], [7.43, 7.62, 3.23], [9.26, 2.29, 7.1], [3.82, 2.13, 8.12], [4.62, 7.6, 0.54], [9.92, 4.24, 1.92], [4.16, 5.61, 2.68], [4.09, 7.16, 3.56], [3.66, 0.5, 4.33], [0.72, 0.81, 2.32], [4.53, 10.29, 5.83], [1.98, 6.47, 6.65]], "Co": [[8.87, 6.58, 5.83], [7.53, 5.79, 4.12], [4.91, 5.57, 4.67], [10.15, 5.34, 3.73], [3.18, 10.34, 8.05], [0.45, 9.47, 3.82], [7.48, 1.38, 2.2], [3.75, 6.61, 9.45], [9.58, 9.41, 9.74], [6.77, 9.95, 5.86], [6.91, 9.58, 3.17], [9.29, 10.11, 1.81], [7.98, 3.25, 8.69], [9.76, 1.67, 9.22], [3.23, 1.51, 6.21], [4.74, 9.16, 4.08], [1.9, 5.47, 8.36], [4.87, 8.58, 6.79], [2.68, 9.48, 5.68], [6.55, 3.6, 4.76]], "Fe": [[0.07, 7.04, 7.74], [1.12, 0.4, 0.06], [0.87, 8.75, 1.53], [1.18, 7.62, 9.78], [2.81, 0.0, 2.23], [7.99, 5.89, 1.78], [6.45, 7.12, 10.06], [2.99, 9.05, 10.33], [0.65, 2.68, 5.77], [9.22, 4.41, 0.05], [5.69, 7.11, 2.36], [2.32, 5.79, 3.66], [6.67, 5.4, 6.4], [5.05, 8.93, 9.17], [2.91, 7.06, 1.57], [9.12, 7.01, 10.18], [5.42, 0.75, 7.58], [5.62, 2.83, 9.04], [9.63, 2.14, 1.29], [4.02, 1.01, 10.06], [0.07, 3.8, 8.06], [9.4, 7.62, 2.79], [8.13, 0.58, 7.55], [6.2, 7.6, 5.02], [5.08, 9.32, 1.36], [8.76, 4.03, 5.89], [3.42, 7.28, 5.47], [7.67, 8.47, 1.23], [2.37, 2.11, 1.32], [5.7, 1.39, 4.85], [0.9, 3.13, 3.01], [0.55, 5.94, 1.37], [5.03, 0.91, 2.57], [4.92, 3.41, 6.73], [5.95, 5.14, 8.68], [2.47, 3.62, 6.99], [1.81, 2.0, 8.7], [4.09, 5.73, 7.15], [0.51, 5.25, 6.13], [7.05, 2.41, 6.71], [2.85, 4.49, 1.52], [3.47, 3.88, 9.44], [5.02, 5.37, 0.66], [4.87, 2.82, 1.17], [2.66, 8.02, 7.8], [5.95, 4.61, 2.68], [8.61, 5.46, 8.11], [0.72, 7.57, 5.22], [8.56, 8.66, 4.84], [2.53, 8.47, 3.55], [1.63, 1.08, 4.2], [1.11, 3.74, 0.01], [7.11, 3.48, 0.76], [8.3, 3.7, 3.05]], "Y": [[8.89, 1.26, 4.47], [0.45, 10.13, 7.05], [7.07, 0.63, 10.13], [3.69, 3.16, 3.95], [7.65, 8.19, 7.78]]}}, "density": {"method": "The volume that VASP's r²SCAN gave after the learned potential's quench.", "known_error": "Against 31 measured amorphous metals it was 3% high on average, and its root-mean-square error in a change was 9%.", "g_per_cm3": 7.26}}